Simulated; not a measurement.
{"subject": "Diffusion of one Cu adatom on W(110) with Pd in a quarter of its top layer", "series": ["Adatoms on W(110) with Pd in a quarter of its top layer, in which the adatom changes", "Cu adatoms on W(110), with a solute in a quarter of its top layer, in which the solute changes"], "substrate": "The cell has Pd₄W₆₀ and one adatom, in 10.95 × 10.95 Å at 109°, and is 22.2 Å high. It was cut from the bcc crystal (a = 3.162 Å in r²SCAN+rVV10), with close-packed rows along x, and its lowest 32 atoms are held. The added element's arrangement is a chosen model, p(2×2), and wasn't compared with others, such as mixed, clustered or misfitted ones. The clean slab was relaxed in each semilocal method, also from one random shake, which found nothing lower by over 0.02 eV. No other reconstruction was tried, whatever the real face does.", "method": {"r²SCAN+rVV10": "Plane-wave PAW in the DFT code, with a cutoff of 450 eV (the middle of a smooth one), 3 × 3 k-points centred on Γ, Gaussian smearing of 0.15 eV extrapolated to zero, and a dipole correction. Sites and saddles were run without spin, unless a test of each found a lower magnetic state. Each site and saddle is converged to 0.03 eV/Å on DFT's own forces, and each saddle's DFT curvature along its path is negative or nearly zero, unless a doubt says otherwise. Forces had an SCF tolerance of 1e-6 eV an atom, which is looser than the default. Each energy had the default, and the program's search for lower electronic states.", "PBEsol": "Converged in the same way at its own lattice constant (-0.2%), with a cutoff of 420 eV. Its points began at r²SCAN+rVV10's, and it had no search of its own for other sites or paths.", "RPBE": "Converged in the same way at its own lattice constant (+1.1%), with a cutoff of 420 eV. Its points began at r²SCAN+rVV10's, and it had no search of its own for other sites or paths.", "search": "The learned potential PET-MAD-S v1.6.0, corrected to this case's 32 r²SCAN+rVV10 points, proposed the structures. From 14 unlike places it found 2 sites and traced 4 paths between sites, and 5 exchanges with one surface atom, of which DFT followed the lowest if it came within about 0.6 eV of the hops. Every energy here is DFT's, but which sites a saddle joins, and the stability of each point in other directions, rest on that corrected potential.", "left_out": "The energies have no zero-point or thermal part, and no spin–orbit coupling. The cell is neutral, and the surface has no defects but those named."}, "known_errors": ["No measurement on a strained, capped, alloyed or partly covered metal was compared. Against 87 measured barriers on flat faces, mostly of metals, r²SCAN+rVV10's median error is 26% (0.08 eV), more often too high than too low, which misses our mark of 20%. Between cases that share an adatom or a substrate and differ by over 0.1 eV, it has the right order in 169 of 186 pairs, with a mean error of 47% of the mean difference. The measurements have errors too, and those of different laboratories sometimes differ severalfold. On the 67 that all three have, the median errors are 25% in r²SCAN+rVV10, 26% in PBEsol and 19% in RPBE.", "Against 26 measured adsorption energies of metal atoms, nearly all on metals, r²SCAN+rVV10's median error is 26% (0.53 eV; always guessing the measured median gives 15%), and it binds too strongly in 21. That misses our mark of 10%.", "A harder search from other starts, begun on another potential, was made for 24 random cases of this sort. It changed none of 31 barriers by over 0.03 eV, and 2 more had a value in only one of the searches. Rearranged structures are only met by chance, and it met one over 0.1 eV below the usual search's lowest in 1 of those cases. In one its lowest site was 1.6 eV (20%) higher.", "In 15 random cases on flat metals, two more layers with a finer k-mesh and more vacuum changed barriers by a mean of 0.01 eV (2% of their mean size) and at most 0.03 eV, and adsorption energies by a mean of 0.04 eV (1% or less of their mean size) and at most 0.14 eV. In 1 case the larger cell gave no barrier. In one more the two cells' lowest sites were unlike structures, 2.8 eV apart.", "In 11 random cases on flat metals, a wider cell changed barriers by a mean of 0.01 eV (3% of their mean size) and at most 0.07 eV, and adsorption energies by a mean of 0.04 eV (1% of their mean size) and at most 0.11 eV. In one more the two cells' lowest sites were unlike structures, 1.1 eV apart."], "meanings": "An adsorption energy is from the clean slab and the free atom, and is negative where the atom binds. A barrier for hopping is the highest saddle on the lowest route that was found from the adatom's lowest site to a copy of it, less that site's energy. A structure counts as rearranged, and not as a site, if an atom of the slab has left its place, or if the adatom lies over 2 Å below where it would touch the slab from above (by covalent radii). In an exchange the adatom takes a surface atom's place, and that atom becomes the adatom. Its barrier also counts from the lowest site.", "energies_eV": {"barrier for hopping, in the easiest direction": {"r²SCAN+rVV10": 0.456, "PBEsol": 0.477, "RPBE": 0.442}, "barrier for exchange with a surface atom": {"r²SCAN+rVV10": 0.611, "PBEsol": 0.648, "RPBE": 0.483}, "adsorption energy": {"r²SCAN+rVV10": -3.899, "PBEsol": -3.857, "RPBE": -3.054}}, "agreement_between_methods": ["The barrier for hopping spans 0.035 eV among these 3 methods, or 8% of their mean size.", "The adsorption energy spans 0.845 eV among these 3 methods, or 23% of their mean size.", "Of the easiest hop and exchange, the easiest hop is lower in r²SCAN+rVV10, PBEsol and RPBE.", "They agree on the sign of each energy that more than one of them gives."], "rates_per_second": {"about": "At 25, 100, 250 and 400 °C, for crossing one copy of that saddle from the site that its barrier counts from, by transition-state theory with no tunnelling or recrossing. Every method takes r²SCAN+rVV10's prefactors, which treat the adatom alone, on a held slab, as a quantum harmonic oscillator. The prefactors haven't been checked against measurements, and an error of 0.1 eV in a barrier changes a rate 49-fold at 25 °C and 5.6-fold at 400 °C.", "hopping, in the easiest direction": {"prefactor": "1.8e12, 1.8e12, 1.8e12, 1.8e12 (from vibrations of 1.8, 3.9 and 5.4 THz at the site, and 3.7 and 5.7 THz across the saddle)", "r²SCAN+rVV10": "3.6e4, 1.3e6, 7.3e7, 7.0e8", "PBEsol": "1.6e4, 6.6e5, 4.6e7, 4.9e8", "RPBE": "6.1e4, 1.9e6, 1.0e8, 8.9e8", "fastest_over_slowest": "3.9, 3, 2.2, 1.8"}, "exchange with a surface atom": {"prefactor": "1.8e12, 1.8e12, 1.8e12, 1.8e12 (assumed to be that for hopping in the easiest direction, so these rates may be tenfold off or more)", "r²SCAN+rVV10": "8.5e1, 1.0e4, 2.4e6, 4.8e7", "PBEsol": "2.0e1, 3.2e3, 1.0e6, 2.6e7", "RPBE": "1.2e4, 5.4e5, 4.0e7, 4.4e8", "fastest_over_slowest": "6.2e2, 1.7e2, 39, 17"}}, "routes_in_r²SCAN+rVV10": {"barrier for hopping, in the easiest direction": "Routes of this height span the whole plane. On the corrected potential one of them has 2 moves, of 2.6 and 2.9 Å, and advances by (5.5, 0.0) Å.", "barrier for exchange with a surface atom": "On the corrected potential the Pd atom that is pushed out ends 3.0 Å from where the adatom was."}, "sites_and_saddles_in_r²SCAN+rVV10": {"lowest site": {"place": "a long bridge (the lattice's own site)", "nearest_neighbours_A": "2 W at 2.51, 1 W at 2.74", "height_over_the_clean_slab's_outermost_atom_A": 1.72, "most_displaced_atom_of_the_slab": "W, by 0.13 Å", "adatom's_Bader_charge_e": -0.21, "adatom's_Hirshfeld_moment_muB": 0.0, "change_in_the_work_function_eV": -0.16, "atoms_around_the_adatom_A": "Cu 0.00 0.00 0.00; W -0.87 -1.48 -1.83; W 1.10 1.32 -1.83; W -1.70 1.20 -1.78; Pd 1.87 -1.32 -1.64; W 0.15 -0.11 -3.90; Pd -3.58 -1.39 -1.71"}, "saddle of the hop": {"energy_over_the_lowest_site_eV": 0.456, "place": "a short bridge", "nearest_neighbours_A": "1 W at 2.44, 1 Pd at 2.44", "height_over_the_clean_slab's_outermost_atom_A": 1.87, "most_displaced_atom_of_the_slab": "Pd, by 0.14 Å", "adatom's_Bader_charge_e": -0.06, "adatom's_Hirshfeld_moment_muB": 0.0, "change_in_the_work_function_eV": -0.23, "adatom's_rough_share_of_the_motion_along_the_path": 0.97, "atoms_around_the_adatom_A": "Cu 0.00 0.00 0.00; W -0.42 1.34 -1.99; Pd 0.53 -1.44 -1.90; W -2.20 -1.29 -1.96; W 2.28 1.25 -1.94; W -3.17 1.27 -1.96; W 3.27 -1.29 -1.98"}, "saddle of the exchange": {"energy_over_the_lowest_site_eV": 0.611, "nearest_neighbours_A": "1 Pd at 2.42, 1 W at 2.50, 2 W at 2.63", "height_over_the_clean_slab's_outermost_atom_A": 1.43, "most_displaced_atom_of_the_slab": "Pd, by 1.77 Å, with its neighbours 1 Cu at 2.42, 3 W at 2.63 Å", "adatom's_Bader_charge_e": -0.25, "adatom's_Hirshfeld_moment_muB": 0.0, "change_in_the_work_function_eV": -0.04, "adatom's_rough_share_of_the_motion_along_the_path": 0.5, "atoms_around_the_adatom_A": "Cu 0.00 0.00 0.00; Pd 1.40 1.97 -0.05; W -1.14 -1.61 -1.54; W -1.89 1.01 -1.53; W 1.58 -1.44 -1.53; W -0.17 -0.25 -3.65; W -0.08 3.56 -1.53; W 3.39 1.11 -1.53"}, "end of the exchange": {"nearest_neighbours_A": "1 Pd at 2.47, 1 W at 2.54, 2 W at 2.65, 2 W at 2.76, 1 W at 2.80, 1 W at 2.93, 2 W at 3.00", "height_over_the_clean_slab's_outermost_atom_A": -0.13, "most_displaced_atom_of_the_slab": "Pd, by 2.21 Å, with its neighbours 1 Cu at 2.47, 1 W at 2.55, 2 W at 2.74 Å", "place": "in the place of the atom that it pushed out", "adatom's_Bader_charge_e": -0.26, "adatom's_Hirshfeld_moment_muB": 0.0, "change_in_the_work_function_eV": -0.2, "atoms_around_the_adatom_A": "Cu 0.00 0.00 0.00; Pd 0.98 1.38 1.80; W -0.80 -1.13 -2.13; W 1.03 -2.44 0.02; W -2.65 0.15 0.02; W -0.70 2.67 0.06; W 2.75 0.23 0.06; W 1.08 1.52 -2.09; W -1.69 -2.39 0.02; W 1.91 -1.06 -2.06; W -1.64 1.45 -2.06; W 2.04 2.89 0.05"}, "other site 1": {"energy_over_the_lowest_site_eV": 0.036, "place": "a long bridge (the lattice's own site)", "nearest_neighbours_A": "1 W at 2.46, 1 Pd at 2.47, 2 W at 2.82", "height_over_the_clean_slab's_outermost_atom_A": 1.72, "most_displaced_atom_of_the_slab": "Pd, by 0.20 Å", "adatom's_Bader_charge_e": -0.15, "adatom's_Hirshfeld_moment_muB": 0.0, "change_in_the_work_function_eV": -0.18, "atoms_around_the_adatom_A": "Cu 0.00 0.00 0.00; W -0.96 -1.35 -1.82; Pd 1.03 1.46 -1.70; W 1.77 -1.26 -1.79; W -1.78 1.26 -1.79; W -0.01 -0.02 -3.94"}}, "clean_surface": {"work_function_eV": {"r²SCAN+rVV10": 4.87, "PBEsol": 4.83, "RPBE": 4.59}, "top_layer's_d_band_centre_from_the_Fermi_level_eV": {"r²SCAN+rVV10": {"Pd": -2.87, "W": -0.05}}}, "free_atom": {"moment_muB": {"r²SCAN+rVV10": 1.0, "PBEsol": 1.0, "RPBE": 1.0}}, "run_times": ["r²SCAN+rVV10 relaxation of a bulk metal in the DFT code (1 atoms): 9 s on 8 vCPUs (AMD EPYC).", "r²SCAN+rVV10 relaxation of a clean slab (64 atoms): 443 s on 16 vCPUs (AMD EPYC).", "search for sites and paths on the learned potential PET-MAD-S v1.6.0 (65 atoms): 256 s on 8 vCPUs (Intel Xeon).", "r²SCAN+rVV10 single points that steer the search in the DFT code, 4 runs (65 atoms): 97 to 384 s each on 16 vCPUs (AMD EPYC 9755, AMD EPYC 9R45, Intel Xeon).", "search for sites and paths on the learned potential PET-MAD-S v1.6.0, corrected to the DFT points so far, 2 runs (65 atoms): 354 to 361 s each on 8 vCPUs (AMD EPYC).", "r²SCAN+rVV10 points that settle a minimum, and its search for lower states, in the DFT code, 3 runs (65 atoms): 636 to 964 s each on 16 vCPUs (AMD EPYC, Intel Xeon).", "r²SCAN+rVV10 points that settle a saddle, and its search for lower states, in the DFT code, 3 runs (65 atoms): 547 to 1,025 s each on 16 vCPUs (AMD EPYC, Intel Xeon).", "r²SCAN+rVV10 single point of a clean slab, with the search for lower states, in the DFT code (64 atoms): 928 s on 16 vCPUs (AMD EPYC 9755).", "r²SCAN+rVV10 states of a free atom in the DFT code (1 atoms): 31 s on 8 vCPUs (AMD EPYC).", "r²SCAN+rVV10 single points for the adatom's vibrations in the DFT code, 2 runs (65 atoms): 275 to 325 s each on 16 vCPUs (AMD EPYC, Intel Xeon).", "PBEsol relaxation of a bulk metal in the DFT code (1 atoms): 8 s on 8 vCPUs (AMD EPYC).", "PBEsol relaxation of a clean slab, 2 runs (64 atoms): 37 to 796 s each on 16 vCPUs (Intel Xeon, Intel Xeon 6975P-C).", "PBEsol single point of a clean slab, with the search for lower states, in the DFT code (64 atoms): 587 s on 16 vCPUs (Intel Xeon Platinum 8488C).", "PBEsol states of a free atom in the DFT code (1 atoms): 11 s on 8 vCPUs (AMD EPYC).", "PBEsol points that settle a minimum, and its search for lower states, in the DFT code, 2 runs (65 atoms): 618 to 719 s each on 16 vCPUs (Intel Xeon).", "PBEsol points that settle a saddle, and its search for lower states, in the DFT code, 3 runs (65 atoms): 302 to 445 s each on 16 vCPUs (AMD EPYC, Intel Xeon).", "RPBE relaxation of a bulk metal in the DFT code (1 atoms): 7 s on 8 vCPUs (AMD EPYC).", "RPBE relaxation of a clean slab, 2 runs (64 atoms): 51 to 484 s each on 16 vCPUs (AMD EPYC 9755, Intel Xeon).", "RPBE single point of a clean slab, with the search for lower states, in the DFT code (64 atoms): 269 s on 16 vCPUs (Intel Xeon).", "RPBE states of a free atom in the DFT code (1 atoms): 11 s on 8 vCPUs (AMD EPYC).", "RPBE points that settle a minimum, and its search for lower states, in the DFT code, 2 runs (65 atoms): 694 to 783 s each on 16 vCPUs (Intel Xeon).", "RPBE points that settle a saddle, and its search for lower states, in the DFT code, 3 runs (65 atoms): 576 to 696 s each on 16 vCPUs (AMD EPYC 9755, Intel Xeon)."]}